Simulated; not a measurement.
{"formula": "BaMgAl3", "space_group": "I-4m2", "property": "orbital make-up of the electronic states", "method": {"name": "r²SCAN, with Löwdin's projections of the states", "program": "our DFT code", "known_error": "In our tests on 61 crystals, our DFT code and VASP agreed within 0.05 eV on a centre and 1 point on a share nine times in ten, but another choice of orbitals often changes a share by 10 to 60% of itself, and typically moves a centre by 0.1 eV, or by 0.3 for an early metal's d and 0.7 for a metal's p."}, "notes": ["Our DFT code projects the states on free atoms' orbitals, made orthogonal by Löwdin's method, and our own script averages over energy, so counts and shares are approximate.", "A shell's centre is the mean energy of the middle 80% of its filled states, over all its element's atoms, and its marks are the means around their 10% and 90% points. Its count includes its share of the bonds, so a formally empty shell has one too.", "Energies are from the Fermi level, and states are counted down to −17 eV. A shell may have gaps between its marks, so its centre is a mean and needn't be a level. Weight in a distant band can pull a mark far out, and the centre too.", "Densities of states are of both spins, and are converged to about 5%, except beside narrow peaks and in dips. Those at the Fermi level are averaged over about 0.1 eV, so beside a steep edge they take in its tail.", "The rest of the states lies in shells that aren't named, such as most elements' outer s, or in no orbital, as between the atoms. Most metals' empty p shells aren't projected on, so their neighbours' counts and shares take in part of that weight.", "The empty d shell of Ba is projected on for the shares, and not for the counts.", "The d shell of Ba is wide enough to take in part of the neighbours' states, so its weight at the Fermi level can be too high.", "These states are calculated without spin–orbit coupling, which would split Ba 5p."], "structure": {"cell": {"a": 4.623, "c": 11.799}, "sites": [["Ba", "2a", 0, 0, 0], ["Mg", "2c", 0, 0.5, 0.25], ["Al", "2d", 0, 0.5, 0.75], ["Al", "4e", 0, 0, 0.3858]], "relaxed_in": "r²SCAN", "starting_structure": "a calculated one from the Open Quantum Materials Database"}, "values": {"filled_shells": {"Ba 5p": {"electrons_per_atom": 6.0, "centre_eV": -13.4, "lower_mark_eV": -13.5, "upper_mark_eV": -12.6}, "Al 3p": {"electrons_per_atom": 2.7, "centre_eV": -2.17, "lower_mark_eV": -5.8, "upper_mark_eV": -0.5}}, "states_at_the_fermi_level_per_eV_per_atom": 0.35, "mean_states_per_eV_per_atom_in_ranges_from_the_fermi_level": {"−1.5 to 0 eV": 0.56, "−0.3 to 0 eV": 0.42, "0 to 0.3 eV": 0.27, "0 to 1.5 eV": 0.35}, "shares_at_the_fermi_level_percent": {"Al 3p": 58, "Ba 5d": 29, "the rest": 12}, "states_at_the_fermi_level_per_eV_per_atom_of_its_element": {"Ba 5d": 0.52, "Al 3p": 0.34}}, "ground_state": {"method": "r²SCAN", "program": "our DFT code", "energy_above_hull_meV_per_atom": 7, "magnetic_order": "none"}, "notes_on_the_results": {"notes": ["Within 1.5 eV of the Fermi level the density of states, per eV and atom and averaged over about 0.1 eV, is highest (0.87) at −0.85 eV. It stays above half of that from −1.73 to −0.38 eV, which reaches beyond those 1.5 eV. Within 1.5 eV of the Fermi level it is lowest (0.19) at +0.35 eV."]}, "run_times": {"this_property": ["Our DFT code, r²SCAN single point with density of states, 2 runs (5 atoms, 8×8×8 k-mesh, 15×15×15 k-mesh for the density of states): 34 to 37 s each on 4 vCPUs (AMD EPYC).", "Of these, the runs added for the analysis of the shells (methods run: r²SCAN) used 2.3 vCPU-minutes.", "Of these, the runs added for the analysis of the Fermi level (methods run: r²SCAN) used 2.5 vCPU-minutes.", "A calculation may also rest on runs that weren't added for it."]}}